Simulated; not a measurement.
{"formula": "Be2C", "space_group": "Fm-3m", "property": "point defect", "of": {"defect": "Ga on Be's site"}, "method": {"name": "DD-RSH-CAM supercell at one k-point, with the atoms held where r²SCAN left them after a search in PBEsol, and corrected for its size", "program": "VASP 6.6.1, with our DFT code for the band gap and the permittivities, and pydefect 0.10.1 for the correction", "known_error": "Seventeen donors' levels were 0.19 eV from measured ones on average, but the six deeper than 0.1 eV were 0.4 off and the worst 1.7."}, "notes": ["Charges from +1 to −1 were calculated, in a supercell of 108 atoms whose images lie 9.7 Å apart. There, at one mean-value k-point, away from Γ, VASP relaxed ten defect structures with PBEsol, and then, with r²SCAN, the best at each charge that the defect held. A relaxation stops, often at its first step in the second functional, once it is predicted to gain under 4 meV more in the first or 8 meV in the second, and that gain is counted. One that runs out of steps may have up to 50 meV left. The size correction (after Kumagai and Oba) uses a static permittivity of 14.5.", "Only the nearest neighbours are listed, so longer bonds may be left out.", "A shallow level's depth isn't the hybrid's own, since the model takes its mass and permittivity from the study in r²SCAN.", "The remaining notes are on the crystal's structure and ground state.", "The gap in r²SCAN is typically 20 to 30% too narrow, by our tests."], "caution": "Some of these results are doubtful; see the notes after them.", "structure": {"cell": {"a": 4.321}, "sites": [["Be", "8c", 0.25, 0.25, 0.25], ["C", "4a", 0, 0, 0]], "relaxed_in": "r²SCAN", "starting_structure": "a measured one from the Crystallography Open Database"}, "values": {"host_band_gap_eV": 2.07, "stable_charges": [1, 0], "transition_levels": [{"charges": "+1/0", "above_valence_band_eV": 2.05, "below_conduction_band_eV": 0.02, "kind": "shallow donor"}]}, "ground_state": {"method": "r²SCAN", "program": "our DFT code", "energy_above_hull_meV_per_atom": 0, "magnetic_order": "none"}, "notes_on_the_results": {"notes": ["VASP then ran DD-RSH-CAM on two of the defect's structures and on the perfect cell, with the atoms held. Those are the states that were stable in r²SCAN or might become so, and the hybrid hasn't tested any other charge. The valence-band top is the perfect cell's highest level, moved by r²SCAN's step from its k-point to the true top, and the gap of 2.1 eV is DD-RSH-CAM's by our DFT code. DD-RSH-CAM's share of exact exchange falls from 100% at short range to 15% at long range, which is the inverse of the crystal's electronic permittivity, and is half way between at 0.3 Å.", "As the Fermi level rises through the gap, the defect's charge goes from +1 to 0. (+1/0) is shallow: no deeper state of its electron was found, and a hydrogen-like model with a calculated band mass of 0.29 free-electron masses binds it by roughly 0.019 eV. No negative state was found to be stable in the gap.", "Counting from the valence-band top, the study from r²SCAN's energies, in HSE06's gap of 1.9 eV, has (+1/0) shallow, about 0.019 eV from the conduction-band bottom by a hydrogen-like model.", "At a charge of +1, it has 4 C at 1.96 Å and 6 Be at 2.27 Å, where Be had 4 C at 1.87 Å and 6 Be at 2.16 Å.", "In DD-RSH-CAM some of the charge is in a band at a charge of 0, so that state is left out.", "At a charge of −1 the extra electrons spread widely from each of the search's usual starting structures that settled in PBEsol, whose conduction band lies too low. So four distorted starting structures were relaxed again at a k-point where that band lies 0.92 eV higher. None gave a settled structure with those electrons localised in the gap. A DX centre isn't ruled out.", "These further numbers aren't settled. A state at a charge of 0 isn't counted, since some of the charge is in a band. If it is counted, then by DD-RSH-CAM's own states, at +1 and 0, (+1/0) lies 0.28 eV inside the conduction band. The energy of so spread an electron depends on the cell. At its one k-point, the perfect crystal's lowest empty level lies 0.80 eV above the conduction-band bottom, and the electron gains up to 0.31 eV by exchange with itself."]}, "run_times": {"this_property": ["Our DFT code, r²SCAN DFPT permittivity and Born charges with their ground state (3 atoms, 432 k-points, further k-points of its own for the field's response): 7 s on 4 vCPUs (AMD EPYC).", "Our DFT code, RPA@r²SCAN dielectric matrix at one q-point with its ground state (3 atoms, 3×3×3 k-mesh, 181 empty bands, 150 eV screening cutoff): 1 s on 4 vCPUs (Intel Xeon).", "Our DFT code, DD-RSH-CAM single point (3 atoms, 432 k-points): 3 s on 16 vCPUs (AMD EPYC).", "Our DFT code, DD-RSH-CAM's screened stand-in single point with band energies (3 atoms, 432 k-points, bands at 1 k-point): 4 s on 16 vCPUs (AMD EPYC).", "Our DFT code, r²SCAN single point (3 atoms, 432 k-points): 4 s on 4 vCPUs (AMD EPYC).", "Our DFT code, HSE06 single point with band energies (3 atoms, 432 k-points, bands at 1 k-point): 5 s on 16 vCPUs (AMD EPYC).", "Our DFT code, r²SCAN single point with band energies (3 atoms, 10×10×10 k-mesh, bands at 4 k-points): 4 s on 4 vCPUs (AMD EPYC).", "Our DFT code, r²SCAN DFPT Γ-point phonons, permittivity and Born charges with their ground state (3 atoms, 432 k-points, further k-points of its own for the field's response): 6 s on 4 vCPUs (AMD EPYC).", "pydefect, finite-size charge corrections, 10 runs: 2 to 3 s each on 4 vCPUs, summing to 21 s.", "Its runs, timed or not, include those on the perfect crystal, and the semilocal search for the defect's structures."]}}